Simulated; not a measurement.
{"formula": "SrSb2F10", "space_group": "Cc", "property": "Mössbauer parameters", "of": {"nucleus": "121Sb"}, "method": {"name": "r²SCAN+rVV10", "program": "dft", "known_error": "In our tests its isomer shifts missed 16 measured ones by 0.5 mm/s on average, and its quadrupole couplings missed 83 measured ones of various elements, three of them Sb's, by 10% in the median."}, "notes": ["The parameters are for atoms at rest. Velocities are for the γ ray of 37.13 keV. The coupling is eQVzz, for the ground level's tabulated quadrupole moment Q of −543 mb (Stone, IAEA, INDC(NDS)-0833, 2021). A site's number counts its element's sites in the structure's order.", "The isomer shift is against InSb, from the density at the nucleus by a straight line that is fitted to the measured shifts of 16 sites. In our tests that line put InSb itself at +0.47 mm/s, and not at zero. How well it ranks similar crystals hasn't been tested.", "Spin–orbit coupling is left out, which can move the gradients at and beside Sb. In our tests it moved some heavy elements' by next to nothing, and Bi's in Bi₂Se₃ by over half.", "The remaining notes are on the crystal's structure and ground state.", "The gap of a halide in r²SCAN+rVV10 is typically 25 to 35% too narrow, by our tests."], "values": {"sites": {"Sb1": {"isomer_shift_mm_per_s": -6.78, "quadrupole_coupling_mm_per_s": 13.04, "Vzz_1e21_V_per_m2": -29.7, "asymmetry": 0.71, "Vzz_axis": "at 27° to its shortest bond (to F)"}, "Sb2": {"isomer_shift_mm_per_s": 10.01, "quadrupole_coupling_mm_per_s": -1.05, "Vzz_1e21_V_per_m2": 2.39, "asymmetry": 0.64, "Vzz_axis": "at 75° to its shortest bond (to F)"}}, "mean_isomer_shift_mm_per_s": 1.61}, "structure": {"cell": {"a": 17.475, "b": 4.732, "c": 10.019, "beta": 113.79}, "sites": [["Sr", "4a", 0, 0.0448, 0], ["Sb", "4a", 0.137, 0.4551, 0.3158], ["Sb", "4a", 0.3323, 0.0087, 0.6672], ["F", "4a", 0.0417, 0.4491, 0.6251], ["F", "4a", 0.0474, 0.266, 0.3544], ["F", "4a", 0.106, 0.2574, 0.936], ["F", "4a", 0.1248, 0.0549, 0.2156], ["F", "4a", 0.2379, 0.2492, 0.5978], ["F", "4a", 0.2871, 0.224, 0.2686], ["F", "4a", 0.2884, 0.2125, -0.0019], ["F", "4a", 0.3832, 0.2321, 0.8391], ["F", "4a", 0.3878, 0.2401, 0.5776], ["F", "4a", 0.429, 0.2309, 0.242]], "relaxed_in": "r²SCAN+rVV10", "starting_structure": "a guess, made by putting other elements into another crystal's structure, and relaxing or resizing it with learned potentials"}, "ground_state": {"method": "r²SCAN+rVV10", "program": "dft", "energy_above_hull_meV_per_atom": 9, "magnetic_order": "none"}, "notes_on_the_results": {"notes": ["By Löwdin's projections, Sb1's valence shell holds 1.76 s and 1.45 p electrons, of which the p orbital along the axis of Vzz holds 0.64 electrons, and the two across it 0.40 each on average; Sb2's valence shell holds 0.87 s and 1.46 p electrons, of which the p orbital along the axis of Vzz holds 0.49 electrons, and the two across it 0.49 each on average. These counts move charge from anions to cations, so they compare only between sites with like neighbours, and to about 0.03 electron. In our tests such counts followed large changes of a gradient, but not always those of about 10%. In a few test crystals an s electron was worth about −19 mm/s of shift, and a p electron +1."]}, "run_times": {"this_property": ["r²SCAN+rVV10 single point with electric field gradients (26 atoms, 108 k-points): 25 s on 16 vCPUs (AMD EPYC).", "r²SCAN+rVV10 single point (26 atoms, 108 k-points): 34 s on 16 vCPUs (AMD EPYC).", "Together these used 16 vCPU-minutes."]}}